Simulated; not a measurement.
{"material": "amorphous Si₀.₇Er₀.₃O₁.₈₅ on 4H-SiC", "family": "amorphous insulators on GaN and silicon carbide", "design": {"channel": "4H-SiC", "host": "Si", "guest": "Er", "share": 0.3, "nitrogen": 0}, "what": "one cell of amorphous Si₀.₇Er₀.₃O₁.₈₅", "formula": "Er12O74Si28", "method": "Quenched from the melt with the learned potential PET-MAD, which also gave the vibrations, and relaxed with its cell in r²SCAN (our DFT code). The gap with vibrations is from one snapshot, so its difference from the gap at rest is noisy. A gap is at Γ. It passes over one filled level for every 20 anions, and up to as many empty ones that are spread over fewer than ten atoms. The optical permittivity is from r²SCAN in VASP.", "check_against_measurements": {"summary": "Barriers for holes were compared with 18 photoemission values from three groups, mostly of simple oxides on GaN. A change of insulator within one group's values was 0.63 eV off, against 1.03 eV for predicting no change, but among the metal oxides alone it was hardly better than predicting no change. Barriers for electrons failed the same check (1.6 eV off, no better than no change), and oxynitrides, the interface's own dipole and the other properties are unchecked.", "properties": {"barrier for holes": {"bar": "missed, with an error in a change of 0.63 eV, where 0.5 was allowed and predicting no change gives 1.03", "least_change_taken_as_resolved": "0.65 eV"}}, "failed": {"barrier for electrons": "an error in a change of 1.63 eV, against a bar of 0.50 and 1.60 for predicting no change"}}, "known_limit": "Against 12 measured cases on GaN and SiC, ten of this method's conduction edges were within about 0.8 eV, as often high as low. MgO's was about 3 eV too low, and that of an oxide of Al and Ti 1.5 eV too high. So a change in the barrier for electrons between insulators was no better than predicting none. Where our DFT code holds a lanthanide's 4f shell in the core, it uses pslibrary's PAW files with an added f projector. That projector was set by agreement with VASP, so a repeat in VASP isn't wholly independent.", "caveats": ["The learned potential treated Er as Y. DFT has Er with its 4f shell in the core, so the edges leave out any 4f levels.", "By our own rule, a cell is partly crystallised if its cations' strongest Bragg peak is over half a perfect crystal's. Glassy ones have 0.15 to 0.4 of it, and some lie between.", "The hybrid's gaps of these glasses can miss those of real films by about 2 eV either way. Silica's is 9.9 eV against a measured 8.9 (Afanas'ev and Stesmans, 2000), and MgO's barriers on GaN are 2.3 eV for holes and 0.1 for electrons, against a measured 1.2 and 2.8 (Supardan and colleagues, 2019)."], "quench_ps": 14.1, "partly_crystallised": false, "density_g_cm3": 4.225, "optical_permittivity_zz": 2.645, "gap_ev": {"r2scan": 5.141, "hse06": 6.236, "dielectric_dependent_pbe0": 8.253, "dielectric_dependent_pbe0_with_vibrations": 7.952}, "cations": {"Er": {"anions_around": 6.5, "median_bond_angstrom": 2.282}, "Si": {"anions_around": 4.0, "median_bond_angstrom": 1.63}}, "largest_force_left_ev_angstrom": 0.03, "structure_from_learned_potential": {"lattice_angstrom": [[11.652, 0.0, 0.0], [0.0, 11.652, 0.0], [0.0, 0.0, 11.652]], "sites_fractional": [["Er", 0.5347, 0.6417, 0.1679], ["O", 0.8352, 0.2393, 0.0791], ["O", 0.8695, 0.5083, 0.7587], ["O", 0.1707, 0.6893, 0.4439], ["O", 0.5684, 0.6535, 0.4955], ["O", 0.0406, 0.1304, 0.0714], ["Er", 0.37, 0.4224, 0.2815], ["Er", 0.7229, 0.3923, 0.177], ["O", 0.5992, 0.2293, 0.4726], ["Si", 0.7378, 0.9157, 0.5267], ["O", 0.2209, 0.279, 0.6472], ["O", 0.0882, 0.3183, 0.4591], ["Si", 0.332, 0.4819, 0.9907], ["Si", 0.5117, 0.7781, 0.8353], ["O", 0.1932, 0.9243, 0.4048], ["O", 0.7161, 0.3744, 0.6433], ["O", 0.6236, 0.5112, 0.0467], ["Si", 0.0956, 0.7972, 0.6947], ["O", 0.9714, 0.8124, 0.7526], ["O", 0.3168, 0.0598, 0.7597], ["Si", 0.566, 0.8905, 0.3486], ["Er", 0.2183, 0.8078, 0.9735], ["O", 0.9861, 0.2348, 0.2907], ["O", 0.8925, 0.0174, 0.7639], ["Er", 0.3116, 0.2424, 0.8209], ["Si", 0.1226, 0.5795, 0.9113], ["O", 0.1768, 0.1393, 0.365], ["O", 0.0622, 0.5171, 0.0233], ["O", 0.6492, 0.5062, 0.82], ["O", 0.238, 0.0108, 0.0073], ["O", 0.7724, 0.131, 0.3606], ["O", 0.286, 0.0095, 0.2237], ["O", 0.6212, 0.2366, 0.0857], ["O", 0.2, 0.4886, 0.5541], ["Si", 0.3128, 0.9232, 0.7347], ["Si", 0.6492, 0.1085, 0.4216], ["O", 0.5619, 0.0318, 0.3433], ["O", 0.0098, 0.3805, 0.6403], ["O", 0.8365, 0.1697, 0.6115], ["Si", 0.1383, 0.3664, 0.5826], ["Si", 0.48, 0.2139, 0.0765], ["O", 0.414, 0.6284, 0.3282], ["Si", 0.9522, 0.5654, 0.0991], ["O", 0.1444, 0.1806, 0.8912], ["O", 0.5416, 0.71, 0.7167], ["O", 0.0816, 0.7076, 0.9042], ["Si", 0.7298, 0.1727, 0.0151], ["Er", 0.6687, 0.1979, 0.7028], ["O", 0.0471, 0.0884, 0.5938], ["O", 0.9049, 0.8381, 0.1429], ["Er", 0.5943, 0.9205, 0.0535], ["Si", 0.0193, 0.7801, 0.2069], ["Si", 0.114, 0.0729, 0.9694], ["Si", 0.6313, 0.6981, 0.6142], ["O", 0.9521, 0.3299, 0.8647], ["Si", 0.5638, 0.5349, 0.9247], ["O", 0.8404, 0.8575, 0.9283], ["O", 0.3192, 0.913, 0.6003], ["Si", 0.9356, 0.9112, 0.8437], ["Si", 0.9199, 0.0577, 0.6303], ["Er", 0.8976, 0.0838, 0.1944], ["O", 0.4593, 0.0709, 0.0971], ["Si", 0.1106, 0.815, 0.4386], ["O", 0.5186, 0.6718, 0.931], ["O", 0.8742, 0.6462, 0.0173], ["O", 0.3745, 0.1711, 0.4821], ["O", 0.2604, 0.5967, 0.94], ["O", 0.1822, 0.8761, 0.7726], ["O", 0.357, 0.6561, 0.5501], ["O", 0.704, 0.8145, 0.614], ["O", 0.0424, 0.9599, 0.9237], ["O", 0.5544, 0.8328, 0.2259], ["O", 0.2456, 0.3763, 0.9709], ["O", 0.6973, 0.8692, 0.4014], ["O", 0.1948, 0.3478, 0.2594], ["O", 0.4438, 0.4654, 0.9051], ["Si", 0.4396, 0.6959, 0.4447], ["O", 0.4883, 0.2564, 0.6655], ["O", 0.7168, 0.5885, 0.6213], ["Si", 0.3434, 0.9903, 0.1013], ["Si", 0.8272, 0.7751, 0.0411], ["O", 0.7379, 0.0439, 0.072], ["O", 0.1364, 0.8031, 0.139], ["O", 0.9946, 0.6408, 0.2055], ["O", 0.4404, 0.2268, 0.9477], ["O", 0.3788, 0.5238, 0.1158], ["O", 0.6592, 0.0335, 0.5456], ["O", 0.0477, 0.9964, 0.2475], ["O", 0.4679, 0.8325, 0.4302], ["O", 0.8941, 0.4474, 0.1335], ["O", 0.4316, 0.2856, 0.1815], ["O", 0.16, 0.6752, 0.6716], ["Er", 0.039, 0.3145, 0.0212], ["Si", 0.1706, 0.0143, 0.2992], ["O", 0.0107, 0.8036, 0.3451], ["O", 0.7072, 0.1793, 0.8804], ["O", 0.8673, 0.9555, 0.5452], ["O", 0.7762, 0.3853, 0.3701], ["Si", 0.1171, 0.2631, 0.3314], ["O", 0.5877, 0.8829, 0.8739], ["Si", 0.9793, 0.4235, 0.771], ["Er", 0.6323, 0.4588, 0.4557], ["Si", 0.74, 0.4886, 0.7177], ["Er", 0.8865, 0.2708, 0.4556], ["O", 0.0948, 0.4959, 0.8047], ["O", 0.6958, 0.764, 0.0778], ["O", 0.0718, 0.846, 0.567], ["O", 0.4536, 0.3877, 0.4651], ["Er", 0.2353, 0.08, 0.5601], ["O", 0.5944, 0.4977, 0.2756], ["O", 0.3801, 0.8287, 0.8189], ["Si", 0.2216, 0.6253, 0.5566], ["Si", 0.4642, 0.2608, 0.5275], ["O", 0.39, 0.8662, 0.0635]]}, "structure_after_r2scan": {"lattice_angstrom": [[11.428, -0.428, -0.069], [-0.428, 11.845, -0.021], [-0.069, -0.021, 11.564]], "sites_fractional": [["Er", 0.5355, 0.6447, 0.1764], ["O", 0.8641, 0.2327, 0.056], ["O", 0.8693, 0.5046, 0.7741], ["O", 0.1765, 0.6947, 0.4385], ["O", 0.5749, 0.655, 0.5036], ["O", 0.0574, 0.1269, 0.0676], ["Er", 0.3898, 0.4257, 0.2926], ["Er", 0.6841, 0.3949, 0.1914], ["O", 0.5999, 0.2139, 0.4895], ["Si", 0.7508, 0.9202, 0.5203], ["O", 0.2243, 0.3141, 0.6701], ["O", 0.0941, 0.3019, 0.471], ["Si", 0.3183, 0.4843, 0.0055], ["Si", 0.5133, 0.781, 0.8392], ["O", 0.1949, 0.923, 0.3917], ["O", 0.7109, 0.3813, 0.6494], ["O", 0.6082, 0.5184, 0.0556], ["Si", 0.0894, 0.7941, 0.6875], ["O", 0.9641, 0.8081, 0.745], ["O", 0.3271, 0.0519, 0.7514], ["Si", 0.5652, 0.8887, 0.3509], ["Er", 0.2161, 0.8063, 0.9707], ["O", 0.9932, 0.2376, 0.2911], ["O", 0.8853, 0.0099, 0.7554], ["Er", 0.3249, 0.2303, 0.8042], ["Si", 0.108, 0.5739, 0.9184], ["O", 0.172, 0.1298, 0.3687], ["O", 0.0241, 0.4994, 0.0109], ["O", 0.6395, 0.5096, 0.8277], ["O", 0.2429, 0.0084, 0.9929], ["O", 0.7706, 0.1389, 0.36], ["O", 0.2791, 0.0257, 0.212], ["O", 0.6382, 0.2425, 0.0697], ["O", 0.1962, 0.4953, 0.5374], ["Si", 0.3166, 0.9162, 0.7313], ["Si", 0.65, 0.1045, 0.4269], ["O", 0.5565, 0.0264, 0.3482], ["O", 0.0032, 0.3971, 0.6254], ["O", 0.8541, 0.1769, 0.6072], ["Si", 0.1397, 0.3751, 0.5863], ["Si", 0.4922, 0.2226, 0.0769], ["O", 0.4128, 0.6228, 0.3392], ["Si", 0.9244, 0.5582, 0.0901], ["O", 0.151, 0.173, 0.8778], ["O", 0.5539, 0.7221, 0.7206], ["O", 0.0729, 0.6995, 0.9074], ["Si", 0.7424, 0.1734, 0.0052], ["Er", 0.6822, 0.2005, 0.6966], ["O", 0.0677, 0.0878, 0.6179], ["O", 0.9045, 0.8266, 0.1313], ["Er", 0.5926, 0.9215, 0.063], ["Si", 0.0178, 0.7747, 0.1949], ["Si", 0.1195, 0.0682, 0.9611], ["Si", 0.6443, 0.7031, 0.6211], ["O", 0.9497, 0.3101, 0.8339], ["Si", 0.5517, 0.5399, 0.9306], ["O", 0.8295, 0.8467, 0.9174], ["O", 0.3183, 0.9007, 0.5959], ["Si", 0.9275, 0.9058, 0.8341], ["Si", 0.9307, 0.0663, 0.6312], ["Er", 0.9049, 0.0975, 0.1864], ["O", 0.4665, 0.0819, 0.0975], ["Si", 0.1113, 0.8105, 0.4297], ["O", 0.5133, 0.6738, 0.9306], ["O", 0.8499, 0.6396, 0.0081], ["O", 0.3644, 0.175, 0.498], ["O", 0.2458, 0.5963, 0.9635], ["O", 0.1817, 0.869, 0.772], ["O", 0.358, 0.6596, 0.5622], ["O", 0.7281, 0.8158, 0.6077], ["O", 0.0375, 0.957, 0.916], ["O", 0.5452, 0.8307, 0.2284], ["O", 0.2259, 0.3781, 0.9965], ["O", 0.7025, 0.8754, 0.3942], ["O", 0.2212, 0.3388, 0.2817], ["O", 0.4242, 0.4714, 0.911], ["Si", 0.4436, 0.692, 0.455], ["O", 0.4939, 0.2513, 0.6786], ["O", 0.7224, 0.5942, 0.6349], ["Si", 0.3443, 0.9989, 0.095], ["Si", 0.8157, 0.7677, 0.0329], ["O", 0.7383, 0.0506, 0.0736], ["O", 0.1402, 0.8143, 0.1364], ["O", 0.9966, 0.6374, 0.1835], ["O", 0.4279, 0.2413, 0.9582], ["O", 0.3782, 0.524, 0.129], ["O", 0.6683, 0.0269, 0.5474], ["O", 0.0338, 0.9927, 0.2453], ["O", 0.4731, 0.8274, 0.4401], ["O", 0.8481, 0.4581, 0.1456], ["O", 0.4776, 0.3023, 0.1891], ["O", 0.1443, 0.6733, 0.663], ["Er", 0.0471, 0.298, 0.9876], ["Si", 0.1635, 0.0136, 0.2898], ["O", 0.0084, 0.7908, 0.3358], ["O", 0.7106, 0.1707, 0.8706], ["O", 0.8828, 0.9723, 0.5302], ["O", 0.7646, 0.3851, 0.3775], ["Si", 0.1275, 0.256, 0.3422], ["O", 0.588, 0.8889, 0.8849], ["Si", 0.9758, 0.4211, 0.7618], ["Er", 0.6446, 0.473, 0.4695], ["Si", 0.7359, 0.4923, 0.7303], ["Er", 0.8862, 0.2786, 0.4461], ["O", 0.0964, 0.4923, 0.8061], ["O", 0.6844, 0.7659, 0.0802], ["O", 0.073, 0.8455, 0.5582], ["O", 0.4736, 0.3821, 0.4759], ["Er", 0.2339, 0.0535, 0.5489], ["O", 0.5914, 0.5119, 0.2916], ["O", 0.3804, 0.824, 0.8156], ["Si", 0.2177, 0.6296, 0.5536], ["Si", 0.4703, 0.2574, 0.5394], ["O", 0.3888, 0.8775, 0.0635]]}, "run_times": ["r²SCAN and HSE06 on the channel's crystal in our DFT code (8 atoms): 8 s on 16 vCPUs (Intel Xeon).", "melt, quench and vibrations of the glass with PET-MAD, 6 runs (114 atoms): 875 to 1,836 s each on 4 vCPUs (AMD EPYC, Intel Xeon).", "r²SCAN relaxation of the glass in our DFT code, 6 runs (114 atoms): 257 to 778 s each on 16 vCPUs (AMD EPYC, Intel Xeon).", "levels of the glass in our DFT code, once with HSE06 and twice with dielectric-dependent PBE0, 6 runs (114 atoms): 274 to 565 s each on 16 vCPUs (AMD EPYC).", "melt and quench of the insulator on the channel with PET-MAD, 10 runs (277 atoms): 993 to 1,587 s each on 16 vCPUs (AMD EPYC).", "r²SCAN relaxation of the stack in our DFT code, 10 runs (373 atoms): 217 to 837 s each on 16 vCPUs (AMD EPYC, Intel Xeon)."]}